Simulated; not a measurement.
{"formula": "ZrMoFe4", "space_group": "F-43m", "property": "plasma frequency and Fermi velocity", "method": {"name": "r²SCAN", "program": "The DFT code and BoltzTraP2 26.3.1", "known_error": "In our tests on 28 metals, its plasma frequencies missed the measured ones by 13% in the median and were mostly too high, most of all in the magnets Fe and FeSn, at 1.7 and 2.6 times the measured."}, "notes": ["BoltzTraP2 interpolated the bands from 104 irreducible k-points. The sums over the Fermi surface are at 300 K, without spin–orbit coupling. The plasma frequency is Drude's, unscreened. All electrons are taken to have one mean free path λ, which isn't calculated. Correlations that make electrons heavier are left out.", "These are the figures of the magnetic order that is given, and can change much with that order.", "The remaining notes are on the crystal's structure and ground state.", "r²SCAN puts the magnetic metals Cr, Fe and Co too low in energy beside many of their compounds, so one that has been made can seem unstable, most of all where that element is among its competing phases.", "r²SCAN can give a metal moments that are too large, or that the real one lacks, and can choose the wrong order."], "values": {"plasma_frequency_eV": 3.12, "rms_fermi_velocity_1e5_m_per_s": 2.51, "resistivity_times_mean_free_path_1e-16_ohm_m2": 13.9, "spin_polarisation_of_current_percent": 10}, "structure": {"cell": {"a": 6.951}, "sites": [["Zr", "4a", 0, 0, 0], ["Mo", "4c", 0.25, 0.25, 0.25], ["Fe", "16e", 0.6243, 0.6243, 0.6243]], "relaxed_in": "r²SCAN", "starting_structure": "a calculated one from the Alexandria database"}, "ground_state": {"method": "r²SCAN", "program": "dft", "energy_above_hull_meV_per_atom": 130, "magnetic_order": "ferromagnetic"}, "notes_on_the_results": {"notes": ["The mean plasma frequency is 2.32 eV for the majority spin and 2.09 eV for the minority spin, which add in squares. In these sums the two spins have 0.57 and 0.26 states per eV and atom, with root-mean-square velocities of 2.26 and 2.98 × 10⁵ m/s. With one relaxation time, the current's spin polarisation is 10%, in favour of the majority spin."]}, "run_times": {"this_property": ["r²SCAN single point with band energies, 2 runs (6 atoms, 1,024 k-points, spin-polarised): 25 s (bands at 45 k-points) and 29 s (bands at 104 k-points) on 4 vCPUs (Intel Xeon).", "r²SCAN single point with band energies (6 atoms, 1,024 k-points, bands at 320 k-points, spin-polarised): 15 s on 16 vCPUs (AMD EPYC).", "BoltzTraP2, band interpolation and Boltzmann transport, 2 runs (6 atoms, 8 bands): 6 s (45 irreducible k-points) and 6 s (104 irreducible k-points) on 4 vCPUs (Intel Xeon).", "Together these used 8.4 vCPU-minutes."]}}